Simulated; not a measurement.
{"formula": "TiB", "space_group": "Pnma", "property": "orbital make-up of the electronic states", "method": {"name": "r²SCAN, with Löwdin's projections of the states", "program": "our DFT code", "known_error": "In our tests on 61 crystals, our DFT code and VASP agreed within 0.05 eV on a centre and 1 point on a share nine times in ten, but another choice of orbitals often changes a share by 10 to 60% of itself, and typically moves a centre by 0.1 eV, or by 0.3 for an early metal's d and 0.7 for a metal's p."}, "notes": ["Our DFT code projects the states on free atoms' orbitals, made orthogonal by Löwdin's method, and our own script averages over energy, so counts and shares are approximate.", "A shell's centre is the mean energy of the middle 80% of its filled states, over all its element's atoms, and its marks are the means around their 10% and 90% points. Its count includes its share of the bonds, so a formally empty shell has one too.", "Energies are from the Fermi level, and states are counted down to −17 eV. A shell may have gaps between its marks, so its centre is a mean and needn't be a level. Weight in a distant band can pull a mark far out, and the centre too.", "Densities of states are of both spins, and are converged to about 5%, except beside narrow peaks and in dips. Those at the Fermi level are averaged over about 0.1 eV, so beside a steep edge they take in its tail.", "The rest of the states lies in shells that aren't named, such as most elements' outer s, or in no orbital, as between the atoms. Most metals' empty p shells aren't projected on, so their neighbours' counts and shares take in part of that weight."], "structure": {"cell": {"a": 6.102, "b": 3.048, "c": 4.558}, "sites": [["Ti", "4c", 0.1776, 0.25, 0.1226], ["B", "4c", 0.03, 0.25, 0.5995]], "relaxed_in": "r²SCAN", "starting_structure": "a measured one from the Crystallography Open Database"}, "values": {"filled_shells": {"Ti 3d": {"electrons_per_atom": 2.8, "centre_eV": -1.78, "lower_mark_eV": -5.4, "upper_mark_eV": -0.3}, "B 2p": {"electrons_per_atom": 2.7, "centre_eV": -3.37, "lower_mark_eV": -7.5, "upper_mark_eV": -1.3}}, "states_at_the_fermi_level_per_eV_per_atom": 0.45, "mean_states_per_eV_per_atom_in_ranges_from_the_fermi_level": {"−1.5 to 0 eV": 0.6, "−0.3 to 0 eV": 0.5, "0 to 0.3 eV": 0.44, "0 to 1.5 eV": 0.36}, "shares_at_the_fermi_level_percent": {"Ti 3d": 89, "B 2p": 7, "the rest": 4}, "states_at_the_fermi_level_per_eV_per_atom_of_its_element": {"Ti 3d": 0.81, "B 2p": 0.068}}, "ground_state": {"method": "r²SCAN", "program": "our DFT code", "energy_above_hull_meV_per_atom": 0, "magnetic_order": "none"}, "notes_on_the_results": {"notes": ["Within 1.5 eV of the Fermi level the density of states, per eV and atom and averaged over about 0.1 eV, is highest (0.88) at the lower end of that range. Within 1.5 eV of the Fermi level it is lowest (0.29) at +1.30 eV."]}, "run_times": {"this_property": ["Our DFT code, r²SCAN single point with density of states (8 atoms, 576 k-points, 3,465-point k-mesh for the density of states): 14 s on 16 vCPUs (AMD EPYC)."]}}